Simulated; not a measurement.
{"formula": "SrHgZnF6", "space_group": "P-31c", "property": "spin–orbit splittings at the band edges", "method": {"name": "r²SCAN with spin–orbit coupling", "program": "dft", "known_error": "In our tests on 11 semiconductors with no atom heavier than tellurium, r²SCAN's split-off energies were typically 5% under the measured ones (in Carrier and Wei, arXiv:cond-mat/0403409), while its gaps are usually too narrow, and its spin splittings have had only one test against measurement (Sakano et al., arXiv:1205.3005)."}, "notes": ["The bands, and so the gap, were made self-consistent with spin–orbit coupling, with no atom moved.", "The crystal has an inversion, which with time reversal keeps every level twofold, so no band's spins are split.", "Coordinates of k are in the reciprocal axes of the conventional cell.", "The remaining notes are on the crystal's structure and ground state.", "The gap of a halide in r²SCAN is typically 25 to 35% too narrow, by our tests."], "structure": {"cell": {"a": 5.681, "c": 10.123}, "sites": [["Sr", "2b", 0, 0, 0], ["Hg", "2c", "1/3", "2/3", 0.25], ["Zn", "2d", "2/3", "1/3", 0.25], ["F", "12i", 0.0364, 0.3687, 0.6382]], "relaxed_in": "r²SCAN", "starting_structure": "a calculated one from the Alexandria database"}, "values": {"r²SCAN_gap_without_the_coupling_eV": 3.41, "r²SCAN_gap_with_the_coupling_eV": 3.35, "valence_top_at": "near k = (0.67, −0.33, 0.25)", "conduction_bottom_at": "Γ", "valence_spin_splitting_meV": 0, "valence_spin_splitting_coefficient_α_eV_Å": 0, "conduction_spin_splitting_meV": 0, "conduction_spin_splitting_coefficient_α_eV_Å": 0}, "ground_state": {"method": "r²SCAN", "program": "dft", "energy_above_hull_meV_per_atom": 54, "magnetic_order": "none"}, "notes_on_the_results": {"notes": ["Without the coupling, neither edge is a threefold level that lies clear of the other bands, so no split-off energy is given."]}, "run_times": {"this_property": ["r²SCAN+SOC single point with band energies (18 atoms, 48 k-points, with a search for the band edges over many further k-points): 19 s on 16 vCPUs (Intel Xeon)."]}}